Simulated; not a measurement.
{"material": "amorphous Fe₆₅B₂₂P₁₃", "nominal_atomic_percent": {"B": 22.0, "Fe": 65.0, "P": 13.0}, "how_its_cells_were_made": "The learned potential PET-OMat-S 1.0 cooled 4 melts of about 100 atoms (starting temperature 2300 to 2400 K) at 63 to 67 K/ps, with its pressure corrected to DFT's, to 45% of their starting temperature, and then to 300 K in a few ps. VASP, in r²SCAN at one k-point, with collinear spin from a ferromagnetic start, then relaxed each glass's atoms and volume at 0 K. So fast a quench leaves more disorder than a real glass has, and the composition may really crystallise or unmix.", "cell": "Number 2 of 4. One cell's values scatter about the glass's.", "atoms_in_the_cell": {"B": 23, "Fe": 67, "P": 13}, "structure": {"method": "A learned potential's quench, relaxed in r²SCAN by VASP.", "cubic_cell_side_angstrom": 10.187, "positions_angstrom": {"B": [[0.83, 2.94, 1.94], [3.44, 7.1, 8.27], [6.25, 1.63, 6.07], [5.27, 4.08, 4.52], [6.17, 0.35, 0.43], [0.22, 6.49, 8.06], [0.06, 1.12, 5.89], [7.46, 6.36, 8.3], [7.12, 5.41, 1.93], [9.56, 1.0, 4.28], [2.32, 3.47, 2.73], [3.38, 2.1, 3.15], [7.39, 4.36, 0.52], [0.75, 5.94, 2.01], [5.76, 8.97, 7.81], [3.3, 2.27, 5.95], [4.83, 3.12, 8.9], [8.87, 1.27, 8.57], [4.21, 5.9, 7.09], [8.82, 6.54, 7.22], [5.81, 0.12, 8.9], [5.46, 7.26, 0.51], [4.01, 3.3, 0.29]], "Fe": [[4.12, 8.9, 9.08], [8.29, 1.45, 6.52], [2.13, 6.43, 6.94], [5.3, 5.08, 0.45], [9.02, 5.0, 8.88], [2.38, 7.74, 4.71], [4.44, 3.85, 2.42], [9.6, 2.99, 5.24], [0.13, 7.85, 6.45], [8.52, 2.69, 10.07], [2.55, 5.85, 2.94], [9.21, 2.44, 2.82], [4.38, 1.2, 9.83], [3.24, 3.71, 4.53], [0.03, 2.71, 7.72], [1.34, 4.99, 8.81], [6.12, 2.71, 0.36], [6.58, 4.43, 8.69], [7.23, 7.87, 6.91], [4.22, 5.88, 4.99], [8.62, 0.08, 0.08], [8.78, 9.64, 2.88], [4.53, 7.92, 6.54], [3.76, 4.91, 8.77], [2.26, 4.58, 0.88], [8.72, 9.54, 5.47], [7.05, 3.4, 5.25], [0.86, 8.12, 2.19], [0.6, 4.42, 3.43], [6.06, 9.78, 5.64], [5.47, 6.81, 8.65], [2.98, 0.06, 3.13], [6.43, 2.01, 8.11], [6.88, 3.4, 2.56], [2.52, 9.62, 0.7], [1.08, 9.82, 4.84], [0.1, 6.64, 0.21], [7.36, 1.24, 4.08], [5.04, 1.29, 2.1], [2.61, 2.73, 8.93], [9.02, 6.55, 2.61], [9.02, 7.97, 8.81], [6.81, 7.64, 2.3], [6.24, 5.52, 6.51], [1.84, 1.31, 6.85], [3.28, 6.85, 0.26], [9.4, 4.52, 1.34], [4.86, 1.92, 4.6], [7.62, 9.95, 7.94], [0.63, 1.14, 9.59], [8.43, 6.8, 5.14], [1.55, 7.89, 8.9], [10.14, 10.0, 7.62], [4.9, 9.09, 1.39], [1.41, 1.93, 4.14], [2.15, 3.87, 6.72], [2.39, 9.03, 6.99], [0.57, 0.68, 2.12], [7.48, 6.4, 0.19], [10.1, 5.09, 6.4], [4.47, 0.69, 7.14], [6.63, 5.46, 3.86], [4.81, 6.41, 2.4], [6.69, 8.66, 9.79], [4.78, 3.53, 6.73], [2.59, 1.99, 1.27], [4.66, 8.35, 3.92]], "P": [[1.82, 5.43, 5.02], [8.11, 3.6, 7.26], [3.08, 8.04, 2.34], [6.27, 9.68, 3.19], [9.97, 8.05, 4.17], [8.71, 4.79, 4.19], [7.59, 1.36, 1.59], [0.54, 3.29, 10.05], [3.58, 9.85, 5.24], [2.56, 0.36, 8.79], [8.58, 8.2, 1.02], [0.39, 9.18, 0.17], [6.21, 7.31, 4.97]]}}, "density": {"method": "The volume that VASP's r²SCAN gave after the learned potential's quench.", "known_error": "Against 31 measured amorphous metals it was 3% high on average, and its root-mean-square error in a change was 9%.", "g_per_cm3": 6.9}}